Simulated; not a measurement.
{"formula": "ScPd2Ga", "space_group": "Fm-3m", "property": "dilute substitutional solute", "of": {"solute": "Cu"}, "method": {"name": "r²SCAN supercell, relaxed in a fixed cell and corrected for its strain", "program": "dft", "known_error": "In pure non-magnetic metals, plain r²SCAN missed 22 measured heats of solution by 0.13 eV on average and up to 0.5, 32 changes of volume by 0.6 Å³ and up to 3.8, with transition metals' the worst, and 18 bindings with a vacancy by 0.07 eV and up to 0.2, and all three heats at saturation were 0.3 to 0.7 eV too high; no compound was checked."}, "notes": ["One atom of Cu took the place of one of Pd or Sc or Ga in a supercell of 64 atoms that repeats every 11.0 Å, and the atoms were relaxed in the fixed cell. Each of three unlike sites was calculated."], "caution": "The crystal's structure or ground state is in some doubt; see the notes after the results.", "values": {"replaces": "Pd", "heat_of_solution_from_its_element_eV": 0.18, "chemical_potential_of_the_replaced_atom_for_that_heat_from_its_element_eV": -0.85, "heat_of_solution_at_saturation_eV": 0.18, "change_of_volume_Å3_per_solute_atom": -2.4}, "structure": {"cell": {"a": 6.336}, "sites": [["Sc", "4a", 0, 0, 0], ["Pd", "8c", 0.25, 0.25, 0.25], ["Ga", "4b", 0.5, 0.5, 0.5]], "relaxed_in": "r²SCAN", "starting_structure": "a measured one from the Crystallography Open Database"}, "ground_state": {"method": "r²SCAN", "program": "dft", "energy_above_hull_meV_per_atom": 0, "magnetic_order": "none"}, "notes_on_the_results": {"notes": ["Its heat of solution on Pd is 0.18 eV, counted from fcc Cu (space group Fm-3m). That is for the growth of the host that favours the solute most, with a chemical potential, counted from the element at 0 K, of −0.85 eV for Pd, in equilibrium with solid ScPdGa from the Materials Project. The heat would be 0.22 eV on Sc and 0.25 eV on Ga, in the growth that favours each. So those differences needn't be site preferences. The Cu prefers the site of Pd to that of Sc by 0.16 eV where the host is grown poorest in Pd, the site of Sc to that of Pd by 0.07 eV where it is poorest in Sc, and the site of Pd to that of Ga by 0.07 eV where it is poorest in Ga. None of the compounds of Cu that were calculated would form first in that growth, so the heat at saturation is the same. The higher the heat at saturation, the less dissolves.", "With the Cu on Pd, relaxing moves the nearest atoms: 4 Sc by between 0.32 Å inwards and 0.05 Å outwards; 4 Ga by between 0.11 Å inwards and 0.20 Å outwards; 6 Pd by 0.04 Å outwards on average. The Cu ends 0.35 Å off the site, and as nearest neighbours has 4 Ga at 2.59 to 2.76 Å, 4 Sc at 2.70 to 2.77 Å and 6 Pd at 2.97 to 3.45 Å. By the cell's stress and the host's bulk modulus, each atom of Cu would shrink the crystal by 2.4 Å³, or 15% of a mean atom's volume. The solute is set against the supercell relaxed without it, which lies 0.07 eV under the undistorted crystal. The Cu has next to no moment.", "On Sc the Cu would change the volume by −7.6 Å³, ends 0.52 Å off the site, and has 8 Pd at 2.56 to 2.63 Å and 3 Ga at 2.89 to 2.93 Å. On Ga it would change the volume by −2.3 Å³, and has 8 Pd at 2.77 Å and 6 Sc at 3.12 Å.", "No site between the atoms was calculated. Each cell was relaxed again after the Cu had been pushed 0.3 Å off its place, so that no symmetry could hold it. That lowered the cell's energy by 0.06 eV for the lone Cu on Pd and 0.27 eV for the lone Cu on Sc, and the results above are for those forms. A lower form may still have been missed. Zero-point motion and the entropy of vibrations are left out.", "The remaining notes are on the crystal's structure and ground state.", "Learned potentials relaxed some other structures of this formula and put them higher, and DFT didn't calculate them, so one may still be lower."]}, "run_times": {"this_property": ["Choice of a supercell: 3 s on 16 vCPUs (AMD EPYC).", "r²SCAN single point, 3 runs (4 atoms, 3,456 k-points): 8 to 10 s each on 4 vCPUs (AMD EPYC), summing to 27 s.", "r²SCAN single point, 12 runs (64 atoms): from 20 s (3×3×3 k-mesh, spin-polarised) to 7.9 min (6×6×6 k-mesh) on 16 vCPUs (AMD EPYC), summing to 39 min.", "r²SCAN relaxation in a fixed cell, 11 runs (64 atoms, 3×3×3 k-mesh): from 18 s (4 steps) to 3.4 min (8 steps) on 16 vCPUs (AMD EPYC), summing to 14 min.", "Together these used 14 vCPU-hours.", "Its runs, timed or not, include those on the perfect crystal, but not any shared ones behind its elements' energies and its competing phases."]}}